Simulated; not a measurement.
{"formula": "PdSn", "space_group": "P6_3/mmc", "property": "optical response and colour of a metal", "method": {"name": "r²SCAN", "program": "dft", "known_error": "In our tests on 21 metals, its reflectance near 633 nm missed the measured one by 4 percentage points in the median, but by 19 to 28 in copper, TiN and AuAl₂, and in an earlier test by 38 in VN."}, "notes": ["The spectrum is that of independent particles, without local fields or spin–orbit coupling. The free electrons' damping isn't calculated, but taken as 0.1 eV. The transitions between bands are smeared by 0.1 eV, and their lifetimes, which would smooth peaks and dips, are left out.", "The lowest plasmon is taken as the first energy at which ε₁ rises through zero with an ε₂ under 2, or under 5 if that zero is sharp. The strongest peak of energy loss can lie far higher. Over 8 eV ε₁ often grazes zero, so the plasmon can be many eV wide, and another zero could have counted. Its energy hasn't been tested against measurement."], "values": {"unscreened_plasma_energy_of_free_electrons_eV": 7.36, "least_unscreened_plasma_energy_over_polarisations_eV": 5.98, "polarisation_of_plasmon_and_onset": "across c", "lowest_plasmon_eV": 13.62, "interband_onset_eV": null, "reflectance_percent": {"450 nm": 58, "550 nm": 66, "633 nm": 63, "650 nm": 62}, "permittivity_at_633_nm": {"ε1": -8.7, "ε2": 14}, "dip_in_reflectance": {"wavelength_nm": 720, "reflectance_percent": 58}, "interband_ε2": {"0.5 eV": 36, "0.75 eV": 24, "1 eV": 24, "1.25 eV": 13, "1.5 eV": 10, "2 eV": 13, "3 eV": 8.8, "5 eV": 6.3}, "plasmonic_quality_−ε1/ε2_at_633_nm": 0.6, "colour_CIELAB": {"L*": 85, "a*": -5, "b*": 6, "C*": 7}, "sunlight_absorbed_by_an_opaque_piece_percent": 29, "daylight_through_a_10_nm_film_percent": 25, "width_of_hyperbolic_range_eV": 0.07, "absorption_of_a_small_sphere_in_water_um2_per_um3": {"400 to 700 nm": 18, "700 to 1350 nm": 6.2}, "mean_interband_ε2_from_800_to_2500_nm": 20}, "structure": {"cell": {"a": 4.092, "c": 5.55}, "sites": [["Pd", "2a", 0, 0, 0], ["Sn", "2c", "1/3", "2/3", 0.25]], "relaxed_in": "r²SCAN", "starting_structure": "a calculated one from the Alexandria database"}, "ground_state": {"method": "r²SCAN", "program": "dft", "energy_above_hull_meV_per_atom": 18, "magnetic_order": "none"}, "notes_on_the_results": {"notes": ["A reflectance is a flat surface's at normal incidence, and the colour is that of its mirror reflection in daylight. They and ε are means over polarisations. The film is free-standing, and the sunlight is AM1.5G. The sphere is far smaller than the wavelength, and a value for a range is a mean over photon energy. The dip is the lowest clear local minimum from 390 to 750 nm, and its place is only rough.", "The crystal is so anisotropic that the film is calculated from the whole tensor of ε, and not from its mean. The film's value is the daylight that passes through flat grains which are much wider than the wavelength, averaged over all their orientations, for unpolarised light that falls face on. A single crystal 10 nm thick would pass 23 to 28%, depending on its orientation. A film whose grains are far smaller than its thickness would pass 26%, by Bruggeman's effective medium. We haven't tested either model of the grains against a measured film, and grains of a size between them can give a value outside both.", "The free electrons' plasma energy is 7.36 eV (8.0 across c and 6.0 along c). The plasmon is given for light polarised across c, where the crystal conducts best. That polarisation's ε₁ first rises through zero at 9.46 eV, but with an ε₂ of 2.0 that is too damped to count as a plasmon. With such a loss a zero counts only if its width is under a fifth of its energy, and this one's width is 3.91 eV. The lowest zero that is sharp, or has little loss, is the plasmon at 13.62 eV. By axis, the lowest plasmons are: none under 8 eV across c and 1.49 eV along c.", "Up to 8 eV, the mean ε₂ of the transitions between bands has a local peak of 14 at 1.9 eV. For light polarised across c, the ε₂ of the transitions between bands is already over 1 at 0.3 eV, the lowest energy that is looked at, so no onset is given. A clear window, in which it stays under 1 just above the plasmon, is looked for only where the plasmon lies under 5 eV.", "At 633 nm, by axis, ε is −18 + 17i across c and 11 + 10i along c. Depending on the polarisation, it reflects 76% across c and 38% along c, a contrast of 38 points.", "Between 0.5 and 5 eV, a small sphere of it in water absorbs with its most prominent peak at 1.40 eV, where its cross-section for each volume is 18 μm² per μm³ and ε is −3.5 + 3.0i for the polarisation that absorbs most. By 5 eV that cross-section has risen further, to 79. The sphere's plasmon needs ε₁ near −3.5 and a small ε₂.", "From 1.90 eV to 1.97 eV the crystal is hyperbolic: ε₁ is negative for one polarisation and positive for another, and in both larger in size than ε₂. The loss matters least at 1.93 eV, where ε is −18 + 17i across c and 10 + 9.8i along c. Its lower end is set by the negative ε₁, and just beyond it ε is −18 + 18i across c. Its upper end is set by the positive ε₁, and just beyond it ε is 11 + 11i along c.", "The remaining notes are on the crystal's structure and ground state.", "The crystal lies 18 meV per atom above another structure of this formula, a measured one (COD 9008938) in space group Pnma."]}, "run_times": {"this_property": ["r²SCAN single point with independent-particle optics (4 atoms, 968 k-points, 68 bands, k·p interpolation between the k-points): 62 s on 4 vCPUs (AMD EPYC)."]}}